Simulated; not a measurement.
{"material": "amorphous Mg₀.₇Al₀.₃O₁.₁₅ on Ge", "family": "amorphous insulators on silicon, germanium and other cubic channels", "design": {"channel": "Ge", "host": "Mg", "guest": "Al", "share": 0.3, "nitrogen": 0}, "what": "one periodic stack of amorphous Mg₀.₇Al₀.₃O₁.₁₅ and Ge(001), with two interfaces", "formula": "Al22Mg51Ge88O100", "method": "A stack is periodic, with two abrupt interfaces on Ge(001), and has no native oxide, interlayer, hydrogen or fixed charge. The insulator has just enough extra anions to take the electrons of the faces' cut bonds. The insulator was melted and quenched between the faces by the learned potential PET-MAD, with every mass set to 25 u, under restraints that keep the channel whole, its back bonds free of anions, the anions apart and the film unpolarised. Then r²SCAN relaxed it for up to about eight steps at one k-point, with the channel's inner planes held, and lined up the two sides by the potentials at their atoms. The insulator's edges are medians over 6 cells of the glass alone, which PET-MAD quenched and r²SCAN relaxed. They are from PBE0 with 1/ε∞ of exact exchange, in one snapshot of PET-MAD's zero-point and 300 K vibrations. The channel's edges are HSE06's at r²SCAN's lattice, with the valence edge raised as spin–orbit coupling raises r²SCAN's. The code is our DFT code, but for the channel's lattice and spin–orbit shift and the glass's ε∞, which are VASP's.", "check_against_measurements": {"summary": "This method failed its check, against internal photoemission from one group on 12 channels and photoemission from seven groups on silicon. Between channels, a change in the insulator's conduction edge over the channel's valence edge was 0.68 eV off (root mean square), where 0.5 was allowed and predicting no change gives 0.70. A change of insulator was 0.69 eV off for electrons, against 0.64, and 0.87 for holes, against 0.92. Without silica, both were about twice as far off as predicting no change. Against internal photoemission, the conduction edges of insulators other than silica lay 0.5 eV too low on silicon, on average, and 0.5 eV too high on germanium. Barriers for holes were 0.7 eV too high on average, and Al₂O₃'s and HfO₂'s on silicon 0.9 to 2.3 eV too high. Nine of the alloy channels weren't compared, SiGe among them. The channel's gap, which the barrier for electrons subtracts, is unchecked, as are the density, the permittivity and the bonds.", "properties": {}}, "caveats": ["The potential feels no long-range field, and it sets where the ions near the interface end up, and so the interface's dipole. Melting eight pairs again in r²SCAN moved their mean barriers by up to 0.7 eV, and the standard errors leave that out.", "A stack has a gap if r²SCAN gives it over 0.3 eV at its one k-point. The others are averaged in, and the mean is unsound if they are the majority.", "By our own rule, a cell is partly crystallised if its cations' strongest Bragg peak is over half a perfect crystal's. Glassy ones have 0.15 to 0.4 of it, and some lie between.", "The hybrid's gaps of these glasses can miss those of real films by about 2 eV either way. Silica's is 9.9 eV against a measured 8.9 (Afanas'ev and Stesmans, 2000)."], "this_stack": {"electron_barrier_ev": 2.107, "hole_barrier_ev": 3.424, "r2scan_gap_at_one_k_point_ev": 0.76}, "mean_of_all_stacks": {"electron_barrier_ev": 2.247, "hole_barrier_ev": 3.283, "percent_with_a_gap": 90.0}, "partly_crystallised": false, "strongest_bragg_peak_of_the_cations": 0.202, "mean_atom_of_the_channel_faces": {"bonds_to_insulator_anions": 2.188, "bonds_to_insulator_cations": 0.438, "bonds_along_the_face": 0.0, "share_with_under_four_bonds": 0.0}, "largest_force_left_ev_angstrom": 0.093, "quench_ps": 14.7, "structure_from_learned_potential": {"lattice_angstrom": [[11.361, 0.0, 0.0], [0.0, 11.361, 0.0], [0.0, 0.0, 31.466]], "sites_fractional": [["Ge", 0.0174, 0.0296, 0.456], ["Ge", 0.2405, 0.2313, 0.4489], ["Ge", 0.0095, 0.5031, 0.4463], ["Ge", 0.2599, 0.7767, 0.4465], ["Ge", 0.4621, 0.9713, 0.4715], ["Ge", 0.7912, 0.2892, 0.4543], ["Ge", 0.5207, 0.5164, 0.4507], ["Ge", 0.7208, 0.7435, 0.4489], ["Ge", 0.1328, 0.3728, 0.4035], ["Ge", 0.3907, 0.1174, 0.4096], ["Ge", 0.1105, 0.8824, 0.4063], ["Ge", 0.3809, 0.6323, 0.4065], ["Ge", 0.6338, 0.3768, 0.4077], ["Ge", 0.8818, 0.1369, 0.4083], ["Ge", 0.6099, 0.8925, 0.4105], ["Ge", 0.8733, 0.6356, 0.4072], ["Ge", 0.0024, 0.2531, 0.3598], ["Ge", 0.2522, 0.0035, 0.3629], ["Ge", 0.9972, 0.752, 0.3609], ["Ge", 0.2557, 0.5047, 0.3616], ["Ge", 0.5028, 0.2513, 0.363], ["Ge", 0.751, 0.0053, 0.3647], ["Ge", 0.5042, 0.7578, 0.3613], ["Ge", 0.7542, 0.5031, 0.3618], ["Ge", 0.125, 0.125, 0.3159], ["Ge", 0.375, 0.375, 0.3159], ["Ge", 0.125, 0.625, 0.3159], ["Ge", 0.375, 0.875, 0.3159], ["Ge", 0.625, 0.125, 0.3159], ["Ge", 0.875, 0.375, 0.3159], ["Ge", 0.625, 0.625, 0.3159], ["Ge", 0.875, 0.875, 0.3159], ["Ge", 0.0, 0.0, 0.2708], ["Ge", 0.25, 0.25, 0.2708], ["Ge", 0.0, 0.5, 0.2708], ["Ge", 0.25, 0.75, 0.2708], ["Ge", 0.5, 0.0, 0.2708], ["Ge", 0.75, 0.25, 0.2708], ["Ge", 0.5, 0.5, 0.2708], ["Ge", 0.75, 0.75, 0.2708], ["Ge", 0.125, 0.375, 0.2257], ["Ge", 0.375, 0.125, 0.2257], ["Ge", 0.125, 0.875, 0.2257], ["Ge", 0.375, 0.625, 0.2257], ["Ge", 0.625, 0.375, 0.2257], ["Ge", 0.875, 0.125, 0.2257], ["Ge", 0.625, 0.875, 0.2257], ["Ge", 0.875, 0.625, 0.2257], ["Ge", 0.0, 0.25, 0.1805], ["Ge", 0.25, 0.0, 0.1805], ["Ge", 0.0, 0.75, 0.1805], ["Ge", 0.25, 0.5, 0.1805], ["Ge", 0.5, 0.25, 0.1805], ["Ge", 0.75, 0.0, 0.1805], ["Ge", 0.5, 0.75, 0.1805], ["Ge", 0.75, 0.5, 0.1805], ["Ge", 0.125, 0.125, 0.1354], ["Ge", 0.375, 0.375, 0.1354], ["Ge", 0.125, 0.625, 0.1354], ["Ge", 0.375, 0.875, 0.1354], ["Ge", 0.625, 0.125, 0.1354], ["Ge", 0.875, 0.375, 0.1354], ["Ge", 0.625, 0.625, 0.1354], ["Ge", 0.875, 0.875, 0.1354], ["Ge", 0.999, 0.0084, 0.0877], ["Ge", 0.255, 0.2445, 0.0891], ["Ge", 0.0099, 0.4935, 0.0903], ["Ge", 0.2464, 0.7564, 0.0915], ["Ge", 0.5009, 0.9996, 0.0903], ["Ge", 0.7485, 0.2465, 0.0863], ["Ge", 0.496, 0.5068, 0.0877], ["Ge", 0.7501, 0.7511, 0.0891], ["Ge", 0.1386, 0.3758, 0.0428], ["Ge", 0.4035, 0.1472, 0.0438], ["Ge", 0.1384, 0.8916, 0.0453], ["Ge", 0.373, 0.6467, 0.0442], ["Ge", 0.6224, 0.3767, 0.0427], ["Ge", 0.8784, 0.1275, 0.0349], ["Ge", 0.6491, 0.9017, 0.0451], ["Ge", 0.8915, 0.6252, 0.0481], ["Ge", 0.9894, 0.2896, 0.992], ["Ge", 0.29, 0.0017, 0.0007], ["Ge", 0.0023, 0.7719, 0.0044], ["Ge", 0.2609, 0.513, 0.9987], ["Ge", 0.5428, 0.2695, 0.9788], ["Ge", 0.8212, 0.9802, 0.9767], ["Ge", 0.5007, 0.7891, 0.0036], ["Ge", 0.7763, 0.4896, 0.0044], ["Al", 0.0085, 0.3905, 0.6114], ["O", 0.3379, 0.8301, 0.8968], ["O", 0.0822, 0.5363, 0.4968], ["Mg", 0.6665, 0.5012, 0.6794], ["O", 0.1765, 0.6366, 0.8761], ["Al", 0.9946, 0.2491, 0.7959], ["Mg", 0.1467, 0.5366, 0.6934], ["Al", 0.236, 0.7747, 0.8629], ["Mg", 0.4947, 0.0167, 0.7545], ["O", 0.3109, 0.921, 0.4639], ["Mg", 0.8112, 0.5107, 0.9048], ["O", 0.3097, 0.9813, 0.7596], ["O", 0.8181, 0.8824, 0.8402], ["O", 0.2802, 0.7216, 0.727], ["Al", 0.816, 0.2816, 0.6673], ["Mg", 0.0475, 0.7123, 0.763], ["Al", 0.5201, 0.1063, 0.5576], ["O", 0.0603, 0.0273, 0.7044], ["O", 0.2805, 0.8875, 0.5596], ["O", 0.302, 0.3185, 0.8048], ["O", 0.8378, 0.3361, 0.8853], ["O", 0.4511, 0.6642, 0.5595], ["O", 0.4572, 0.5236, 0.8896], ["O", 0.7845, 0.9488, 0.7484], ["Mg", 0.3263, 0.0014, 0.8976], ["Mg", 0.0418, 0.6349, 0.9228], ["Al", 0.7891, 0.7988, 0.7407], ["O", 0.7195, 0.7156, 0.7813], ["O", 0.8504, 0.37, 0.6234], ["Mg", 0.3185, 0.5944, 0.7807], ["O", 0.5482, 0.7816, 0.6469], ["Al", 0.719, 0.7764, 0.6361], ["Mg", 0.2323, 0.019, 0.7037], ["Mg", 0.7617, 0.3819, 0.8273], ["Mg", 0.0173, 0.6748, 0.6073], ["O", 0.9035, 0.4016, 0.4679], ["O", 0.1657, 0.5476, 0.9566], ["O", 0.4798, 0.5438, 0.8018], ["Al", 0.6298, 0.2861, 0.7376], ["O", 0.7844, 0.2549, 0.5084], ["Mg", 0.4349, 0.1892, 0.6825], ["O", 0.921, 0.3211, 0.7051], ["O", 0.0646, 0.2439, 0.6326], ["Mg", 0.5026, 0.821, 0.9017], ["O", 0.0128, 0.5532, 0.7298], ["O", 0.2722, 0.3119, 0.4952], ["O", 0.6534, 0.1601, 0.9654], ["O", 0.5948, 0.3633, 0.9346], ["O", 0.5205, 0.2592, 0.5667], ["Mg", 0.9849, 0.8462, 0.835], ["O", 0.4953, 0.4661, 0.5022], ["Al", 0.038, 0.1717, 0.5834], ["O", 0.418, 0.212, 0.9492], ["Al", 0.9091, 0.4399, 0.7406], ["Al", 0.2024, 0.3859, 0.7706], ["Mg", 0.8781, 0.4066, 0.5325], ["Mg", 0.5504, 0.3525, 0.6169], ["Mg", 0.0213, 0.9304, 0.5617], ["O", 0.1472, 0.1154, 0.4736], ["O", 0.583, 0.7371, 0.8569], ["Mg", 0.6064, 0.8348, 0.8062], ["Mg", 0.1893, 0.9866, 0.8117], ["O", 0.5105, 0.2455, 0.8501], ["Al", 0.1185, 0.6658, 0.5277], ["O", 0.9514, 0.0037, 0.5054], ["Mg", 0.4929, 0.6437, 0.618], ["O", 0.0016, 0.7563, 0.5451], ["O", 0.6932, 0.157, 0.7517], ["Mg", 0.0479, 0.8684, 0.6751], ["O", 0.969, 0.9052, 0.6225], ["Mg", 0.6436, 0.8673, 0.5376], ["O", 0.2562, 0.1008, 0.8529], ["O", 0.4224, 0.0815, 0.5116], ["Mg", 0.7151, 0.2427, 0.9125], ["O", 0.6168, 0.5138, 0.6193], ["Al", 0.3683, 0.7783, 0.5376], ["O", 0.2712, 0.469, 0.7306], ["Al", 0.5495, 0.5846, 0.8504], ["O", 0.2209, 0.0446, 0.9492], ["Mg", 0.4072, 0.3479, 0.533], ["Mg", 0.4204, 0.4369, 0.7038], ["O", 0.9762, 0.6739, 0.8201], ["O", 0.8624, 0.6787, 0.9049], ["O", 0.766, 0.8042, 0.497], ["O", 0.2722, 0.3363, 0.8938], ["O", 0.8474, 0.6682, 0.6334], ["O", 0.6486, 0.384, 0.7803], ["Mg", 0.2519, 0.0256, 0.5213], ["Al", 0.8584, 0.0143, 0.6282], ["O", 0.6197, 0.6321, 0.469], ["O", 0.412, 0.3429, 0.6522], ["O", 0.0071, 0.4884, 0.8841], ["O", 0.5005, 0.0065, 0.8946], ["Mg", 0.043, 0.1983, 0.6958], ["Mg", 0.2504, 0.292, 0.6331], ["O", 0.9201, 0.0089, 0.9322], ["O", 0.2774, 0.1396, 0.6636], ["O", 0.1438, 0.4507, 0.6394], ["Al", 0.9946, 0.3344, 0.8907], ["O", 0.716, 0.5623, 0.9589], ["O", 0.7025, 0.5331, 0.8521], ["Mg", 0.5498, 0.7336, 0.7069], ["O", 0.7149, 0.1194, 0.8667], ["Mg", 0.5466, 0.9538, 0.6423], ["Mg", 0.1573, 0.3964, 0.5303], ["Mg", 0.7942, 0.98, 0.8888], ["Mg", 0.9631, 0.981, 0.7526], ["O", 0.7867, 0.5213, 0.7224], ["O", 0.284, 0.405, 0.5753], ["O", 0.7005, 0.7569, 0.579], ["Mg", 0.8332, 0.7023, 0.5413], ["O", 0.4736, 0.287, 0.736], ["O", 0.9693, 0.5188, 0.5818], ["O", 0.9022, 0.0937, 0.5818], ["O", 0.6529, 0.0361, 0.5424], ["Mg", 0.5964, 0.5859, 0.5346], ["O", 0.3827, 0.4682, 0.9667], ["Mg", 0.2834, 0.5151, 0.9089], ["O", 0.5516, 0.7256, 0.9539], ["Al", 0.3394, 0.8282, 0.7627], ["Al", 0.5624, 0.0989, 0.8543], ["O", 0.88, 0.3971, 0.9745], ["O", 0.5348, 0.0477, 0.6945], ["Mg", 0.2398, 0.2273, 0.9418], ["O", 0.5377, 0.562, 0.7125], ["Mg", 0.7131, 0.0496, 0.7037], ["O", 0.2927, 0.7598, 0.8101], ["Al", 0.2565, 0.7377, 0.6702], ["Mg", 0.7911, 0.5283, 0.6007], ["O", 0.1055, 0.6955, 0.664], ["O", 0.4903, 0.8481, 0.5079], ["O", 0.9384, 0.7882, 0.7226], ["O", 0.0572, 0.2707, 0.9394], ["Mg", 0.08, 0.9391, 0.9266], ["O", 0.8554, 0.828, 0.9913], ["O", 0.0727, 0.2711, 0.8462], ["Mg", 0.4741, 0.3487, 0.7992], ["O", 0.4544, 0.0364, 0.6013], ["Mg", 0.7602, 0.06, 0.7988], ["O", 0.2461, 0.8887, 0.6612], ["O", 0.248, 0.7188, 0.5001], ["Mg", 0.5393, 0.5373, 0.946], ["Mg", 0.891, 0.6422, 0.6925], ["O", 0.4939, 0.8306, 0.755], ["O", 0.1477, 0.0702, 0.5706], ["O", 0.1256, 0.8889, 0.8678], ["Mg", 0.2839, 0.9969, 0.6115], ["O", 0.7213, 0.7442, 0.6949], ["O", 0.1029, 0.2753, 0.7554], ["O", 0.3322, 0.6161, 0.6449], ["O", 0.1794, 0.633, 0.5762], ["Mg", 0.8077, 0.0962, 0.5299], ["O", 0.6682, 0.3211, 0.6819], ["O", 0.0252, 0.3103, 0.5568], ["O", 0.0671, 0.7826, 0.9536], ["O", 0.5765, 0.0076, 0.8091], ["Al", 0.25, 0.5302, 0.6068], ["Al", 0.0717, 0.5661, 0.8408], ["Mg", 0.5567, 0.0249, 0.9528], ["O", 0.8344, 0.1282, 0.666], ["Mg", 0.4504, 0.3351, 0.8989], ["Mg", 0.746, 0.7393, 0.9473], ["O", 0.7645, 0.5396, 0.5392], ["O", 0.4228, 0.9209, 0.9794], ["O", 0.9054, 0.3781, 0.7924], ["O", 0.1642, 0.5144, 0.8009], ["Al", 0.2344, 0.2522, 0.8484], ["O", 0.9325, 0.1115, 0.7932], ["Mg", 0.7928, 0.7002, 0.8436], ["O", 0.0744, 0.883, 0.7838], ["O", 0.7034, 0.9244, 0.941], ["O", 0.727, 0.938, 0.6408], ["Mg", 0.642, 0.5548, 0.7653]]}, "structure_after_r2scan": {"lattice_angstrom": [[11.361, 0.0, 0.0], [0.0, 11.361, 0.0], [0.0, 0.0, 31.466]], "sites_fractional": [["Ge", 0.0098, 0.0233, 0.4546], ["Ge", 0.232, 0.2253, 0.4487], ["Ge", 0.0001, 0.4928, 0.4459], ["Ge", 0.2528, 0.7679, 0.4447], ["Ge", 0.4566, 0.9632, 0.4693], ["Ge", 0.7832, 0.2805, 0.453], ["Ge", 0.5148, 0.5093, 0.4492], ["Ge", 0.7179, 0.7324, 0.4495], ["Ge", 0.1272, 0.3684, 0.4036], ["Ge", 0.3851, 0.1147, 0.4109], ["Ge", 0.106, 0.8774, 0.4058], ["Ge", 0.3771, 0.6278, 0.4059], ["Ge", 0.6287, 0.372, 0.4069], ["Ge", 0.8776, 0.1323, 0.4071], ["Ge", 0.61, 0.8822, 0.4113], ["Ge", 0.8714, 0.6303, 0.4076], ["Ge", 0.999, 0.25, 0.359], ["Ge", 0.2498, 0.001, 0.3629], ["Ge", 0.9937, 0.7481, 0.3601], ["Ge", 0.2517, 0.5005, 0.361], ["Ge", 0.4981, 0.2459, 0.3625], ["Ge", 0.7464, 0.9997, 0.364], ["Ge", 0.5018, 0.7539, 0.3609], ["Ge", 0.7515, 0.4993, 0.3615], ["Ge", 0.125, 0.125, 0.3159], ["Ge", 0.375, 0.375, 0.3159], ["Ge", 0.125, 0.625, 0.3159], ["Ge", 0.375, 0.875, 0.3159], ["Ge", 0.625, 0.125, 0.3159], ["Ge", 0.875, 0.375, 0.3159], ["Ge", 0.625, 0.625, 0.3159], ["Ge", 0.875, 0.875, 0.3159], ["Ge", 0.0, 0.0, 0.2708], ["Ge", 0.25, 0.25, 0.2708], ["Ge", 0.0, 0.5, 0.2708], ["Ge", 0.25, 0.75, 0.2708], ["Ge", 0.5, 0.0, 0.2708], ["Ge", 0.75, 0.25, 0.2708], ["Ge", 0.5, 0.5, 0.2708], ["Ge", 0.75, 0.75, 0.2708], ["Ge", 0.125, 0.375, 0.2257], ["Ge", 0.375, 0.125, 0.2257], ["Ge", 0.125, 0.875, 0.2257], ["Ge", 0.375, 0.625, 0.2257], ["Ge", 0.625, 0.375, 0.2257], ["Ge", 0.875, 0.125, 0.2257], ["Ge", 0.625, 0.875, 0.2257], ["Ge", 0.875, 0.625, 0.2257], ["Ge", 0.0, 0.25, 0.1805], ["Ge", 0.25, 0.0, 0.1805], ["Ge", 0.0, 0.75, 0.1805], ["Ge", 0.25, 0.5, 0.1805], ["Ge", 0.5, 0.25, 0.1805], ["Ge", 0.75, 0.0, 0.1805], ["Ge", 0.5, 0.75, 0.1805], ["Ge", 0.75, 0.5, 0.1805], ["Ge", 0.125, 0.125, 0.1354], ["Ge", 0.375, 0.375, 0.1354], ["Ge", 0.125, 0.625, 0.1354], ["Ge", 0.375, 0.875, 0.1354], ["Ge", 0.625, 0.125, 0.1354], ["Ge", 0.875, 0.375, 0.1354], ["Ge", 0.625, 0.625, 0.1354], ["Ge", 0.875, 0.875, 0.1354], ["Ge", 0.9989, 0.0078, 0.0882], ["Ge", 0.2556, 0.2427, 0.0896], ["Ge", 0.0093, 0.4911, 0.0913], ["Ge", 0.2474, 0.7538, 0.0921], ["Ge", 0.5024, 0.9974, 0.09], ["Ge", 0.7493, 0.2427, 0.0868], ["Ge", 0.4975, 0.5028, 0.0884], ["Ge", 0.7521, 0.7483, 0.0897], ["Ge", 0.1348, 0.3704, 0.044], ["Ge", 0.396, 0.1376, 0.0432], ["Ge", 0.1324, 0.8836, 0.0463], ["Ge", 0.3693, 0.6374, 0.0451], ["Ge", 0.6192, 0.3686, 0.0432], ["Ge", 0.875, 0.1213, 0.0348], ["Ge", 0.6444, 0.8899, 0.0443], ["Ge", 0.8879, 0.6177, 0.0484], ["Ge", 0.9854, 0.2828, 0.994], ["Ge", 0.2824, 0.9901, 0.0016], ["Ge", 0.9961, 0.7631, 0.0059], ["Ge", 0.2554, 0.504, 0.0003], ["Ge", 0.5329, 0.2514, 0.9822], ["Ge", 0.8052, 0.9669, 0.9801], ["Ge", 0.4944, 0.7774, 0.0046], ["Ge", 0.772, 0.481, 0.006], ["Al", 0.0, 0.3726, 0.6118], ["O", 0.329, 0.8109, 0.8965], ["O", 0.0705, 0.5256, 0.4964], ["Mg", 0.6604, 0.4857, 0.6805], ["O", 0.166, 0.6189, 0.8774], ["Al", 0.9878, 0.2278, 0.7978], ["Mg", 0.1462, 0.5256, 0.6948], ["Al", 0.2251, 0.7561, 0.8632], ["Mg", 0.4792, 0.9918, 0.7558], ["O", 0.3047, 0.9103, 0.4626], ["Mg", 0.8058, 0.4936, 0.9067], ["O", 0.2966, 0.9583, 0.7611], ["O", 0.8086, 0.8628, 0.8426], ["O", 0.266, 0.706, 0.7252], ["Al", 0.8129, 0.2633, 0.6696], ["Mg", 0.0369, 0.6932, 0.7641], ["Al", 0.509, 0.0934, 0.5582], ["O", 0.0484, 0.0033, 0.7044], ["O", 0.2756, 0.8678, 0.5551], ["O", 0.2974, 0.3015, 0.8072], ["O", 0.8295, 0.3171, 0.8879], ["O", 0.4471, 0.6498, 0.5572], ["O", 0.45, 0.5062, 0.8918], ["O", 0.7728, 0.9275, 0.749], ["Mg", 0.3159, 0.9819, 0.8972], ["Mg", 0.0338, 0.6203, 0.9242], ["Al", 0.7771, 0.7773, 0.7408], ["O", 0.7106, 0.6956, 0.7825], ["O", 0.8446, 0.3537, 0.6258], ["Mg", 0.3113, 0.57, 0.7843], ["O", 0.5348, 0.765, 0.6474], ["Al", 0.7079, 0.7595, 0.6371], ["Mg", 0.2208, 0.9962, 0.7046], ["Mg", 0.7571, 0.3641, 0.8288], ["Mg", 0.0074, 0.657, 0.6066], ["O", 0.8934, 0.3925, 0.4674], ["O", 0.1591, 0.5353, 0.9581], ["O", 0.4733, 0.523, 0.8041], ["Al", 0.6257, 0.2688, 0.7391], ["O", 0.7744, 0.2423, 0.5068], ["Mg", 0.4163, 0.1749, 0.6884], ["O", 0.9239, 0.2979, 0.7061], ["O", 0.0599, 0.2271, 0.6306], ["Mg", 0.4936, 0.8023, 0.9022], ["O", 0.0091, 0.5337, 0.7303], ["O", 0.2614, 0.3022, 0.4959], ["O", 0.6443, 0.1428, 0.9679], ["O", 0.5854, 0.3461, 0.9381], ["O", 0.5104, 0.2464, 0.567], ["Mg", 0.9747, 0.8266, 0.8359], ["O", 0.4871, 0.4525, 0.5], ["Al", 0.0305, 0.1544, 0.5819], ["O", 0.4104, 0.1931, 0.9506], ["Al", 0.9066, 0.4179, 0.7411], ["Al", 0.1966, 0.365, 0.7723], ["Mg", 0.8709, 0.3929, 0.5319], ["Mg", 0.5409, 0.3344, 0.6186], ["Mg", 0.0026, 0.9169, 0.5606], ["O", 0.1404, 0.1061, 0.4725], ["O", 0.5752, 0.7177, 0.8581], ["Mg", 0.5974, 0.8145, 0.8068], ["Mg", 0.1744, 0.972, 0.8118], ["O", 0.5052, 0.2272, 0.8528], ["Al", 0.1112, 0.6553, 0.5265], ["O", 0.9419, 0.9932, 0.5034], ["Mg", 0.4837, 0.6285, 0.6164], ["O", 0.9925, 0.7422, 0.5449], ["O", 0.6925, 0.1408, 0.7521], ["Mg", 0.0234, 0.8485, 0.6755], ["O", 0.9521, 0.8871, 0.6218], ["Mg", 0.6333, 0.853, 0.5378], ["O", 0.2462, 0.0826, 0.8536], ["O", 0.4149, 0.0677, 0.5115], ["Mg", 0.7037, 0.225, 0.914], ["O", 0.6069, 0.497, 0.6204], ["Al", 0.3653, 0.7611, 0.5333], ["O", 0.2655, 0.4511, 0.733], ["Al", 0.5429, 0.5651, 0.8522], ["O", 0.2134, 0.0284, 0.95], ["Mg", 0.3985, 0.3366, 0.5329], ["Mg", 0.4145, 0.4176, 0.706], ["O", 0.967, 0.6536, 0.8214], ["O", 0.8563, 0.662, 0.9067], ["O", 0.7585, 0.7907, 0.4985], ["O", 0.2647, 0.3181, 0.8955], ["O", 0.8377, 0.6493, 0.6342], ["O", 0.6436, 0.3652, 0.7826], ["Mg", 0.2435, 0.0093, 0.5182], ["Al", 0.8433, 0.9984, 0.6274], ["O", 0.6171, 0.6198, 0.4688], ["O", 0.4039, 0.323, 0.6542], ["O", 0.9978, 0.4701, 0.8861], ["O", 0.4902, 0.9877, 0.8948], ["Mg", 0.063, 0.1807, 0.696], ["Mg", 0.2407, 0.2807, 0.6359], ["O", 0.9084, 0.9958, 0.9363], ["O", 0.2461, 0.1496, 0.6795], ["O", 0.1339, 0.4374, 0.6407], ["Al", 0.9863, 0.3163, 0.8925], ["O", 0.7084, 0.5494, 0.9605], ["O", 0.6956, 0.5141, 0.8547], ["Mg", 0.5358, 0.7132, 0.7071], ["O", 0.7058, 0.1, 0.8686], ["Mg", 0.5313, 0.9384, 0.6435], ["Mg", 0.147, 0.3866, 0.5312], ["Mg", 0.7871, 0.9629, 0.8909], ["Mg", 0.9519, 0.9634, 0.7533], ["O", 0.7827, 0.4997, 0.7237], ["O", 0.2756, 0.3904, 0.5764], ["O", 0.692, 0.7448, 0.5801], ["Mg", 0.8228, 0.6867, 0.5425], ["O", 0.4694, 0.2709, 0.7388], ["O", 0.9608, 0.5, 0.5818], ["O", 0.8936, 0.0754, 0.5807], ["O", 0.643, 0.0224, 0.5447], ["Mg", 0.5898, 0.5679, 0.5329], ["O", 0.375, 0.4522, 0.969], ["Mg", 0.2749, 0.4975, 0.9102], ["O", 0.5417, 0.711, 0.9554], ["Al", 0.3252, 0.8052, 0.7631], ["Al", 0.5546, 0.0798, 0.855], ["O", 0.8779, 0.3909, 0.9766], ["O", 0.5188, 0.0313, 0.6966], ["Mg", 0.2323, 0.2101, 0.9431], ["O", 0.5304, 0.5422, 0.7143], ["Mg", 0.7016, 0.0319, 0.7041], ["O", 0.2795, 0.7348, 0.8103], ["Al", 0.2475, 0.7267, 0.6685], ["Mg", 0.7823, 0.5082, 0.6018], ["O", 0.0965, 0.6855, 0.6626], ["O", 0.4849, 0.8354, 0.5048], ["O", 0.926, 0.7652, 0.7232], ["O", 0.0511, 0.2577, 0.9418], ["Mg", 0.0684, 0.9254, 0.9279], ["O", 0.8484, 0.8156, 0.9924], ["O", 0.0641, 0.2512, 0.8487], ["Mg", 0.4699, 0.3292, 0.8013], ["O", 0.4392, 0.0257, 0.6024], ["Mg", 0.7518, 0.0413, 0.7992], ["O", 0.2517, 0.8775, 0.6592], ["O", 0.2407, 0.7029, 0.4974], ["Mg", 0.5313, 0.5199, 0.9483], ["Mg", 0.8844, 0.6189, 0.6929], ["O", 0.4807, 0.8079, 0.7564], ["O", 0.1381, 0.0485, 0.5694], ["O", 0.1153, 0.871, 0.869], ["Mg", 0.275, 0.9648, 0.6055], ["O", 0.7076, 0.7223, 0.6954], ["O", 0.0998, 0.2512, 0.7592], ["O", 0.3215, 0.6031, 0.6438], ["O", 0.1694, 0.6153, 0.5746], ["Mg", 0.7962, 0.0842, 0.529], ["O", 0.6648, 0.3062, 0.6841], ["O", 0.0157, 0.2932, 0.5556], ["O", 0.0605, 0.7687, 0.9551], ["O", 0.5676, 0.9891, 0.8095], ["Al", 0.2382, 0.5157, 0.6069], ["Al", 0.0622, 0.5461, 0.8423], ["Mg", 0.5449, 0.0114, 0.9525], ["O", 0.818, 0.1107, 0.6647], ["Mg", 0.4434, 0.3175, 0.9011], ["Mg", 0.7404, 0.7257, 0.9482], ["O", 0.7559, 0.5235, 0.5403], ["O", 0.4138, 0.9079, 0.9814], ["O", 0.9004, 0.3579, 0.7935], ["O", 0.1558, 0.491, 0.8036], ["Al", 0.226, 0.2346, 0.8498], ["O", 0.9258, 0.0894, 0.7962], ["Mg", 0.7844, 0.6811, 0.8449], ["O", 0.0623, 0.8633, 0.7845], ["O", 0.6926, 0.909, 0.9425], ["O", 0.7136, 0.9207, 0.6428], ["Mg", 0.6353, 0.535, 0.7664]]}, "definitions": "The barrier for holes is the channel's valence edge less the insulator's, and that for electrons is the insulator's conduction edge less the channel's. By our own rule, the glass's valence edge passes over one filled level for every 20 anions, which in oxides usually puts it 0.2 to 0.7 eV under the highest, and with nitrogen can put it further. Its conduction edge passes over up to as many empty levels that are spread over fewer than ten atoms.", "run_times": ["r²SCAN and HSE06 on the channel's crystal in our DFT code (8 atoms): 44 s on 16 vCPUs (Intel Xeon).", "melt, quench and vibrations of the glass with PET-MAD, 6 runs (129 atoms): 3,215 to 3,412 s each on 4 vCPUs (AMD EPYC).", "r²SCAN relaxation of the glass in our DFT code, 6 runs (129 atoms): 93 to 545 s each on 16 vCPUs (AMD EPYC, Intel Xeon).", "levels of the glass in our DFT code, once with HSE06 and twice with dielectric-dependent PBE0, 6 runs (129 atoms): 276 to 616 s each on 16 vCPUs (AMD EPYC, Intel Xeon).", "melt and quench of the insulator on the channel with PET-MAD, 10 runs (261 atoms): 634 to 2,648 s each on 16 vCPUs (AMD EPYC, Intel Xeon).", "r²SCAN relaxation of the stack in our DFT code, 10 runs (261 atoms): 239 to 465 s each on 16 vCPUs (AMD EPYC, Intel Xeon)."]}